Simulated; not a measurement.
{"formula": "K2SnAs2", "space_group": "Ibam", "property": "refractive index and optical absorption", "method": {"name": "r²SCAN+rVV10 by independent particles, moved to HSE06's gap, without excitons, local fields, phonons or spin–orbit coupling", "program": "dft", "known_error": "In our tests on 54 crystals with direct gaps over 1.2 eV, it missed the refractive index measured below the gap by 3% on average, while Abbe numbers were about a quarter too high, and absorption near the edge was often only half the measured."}, "notes": ["The onsets share the error of HSE06's gap. In our tests on 150 semiconductors to which it gave 1 to 4 eV, HSE06 missed the measured gap by 0.3 eV on average, and was up to about 1 eV too narrow in ionic ones.", "Coordinates of k are in the reciprocal axes of the conventional cell.", "The remaining notes are on the crystal's structure and ground state.", "The gap in r²SCAN+rVV10 is typically 20 to 30% too narrow, by our tests."], "caution": "Some of these results are doubtful; see the notes after them.", "structure": {"cell": {"a": 7.185, "b": 13.425, "c": 6.869}, "sites": [["K", "8j", 0.1592, 0.3562, 0], ["Sn", "4a", 0, 0, 0.25], ["As", "8j", 0.1901, 0.1079, 0]], "relaxed_in": "r²SCAN+rVV10", "starting_structure": "a calculated one, made by putting other elements into a structure from the Materials Project or the Crystallography Open Database and relaxing it with the learned potential PET-OMat"}, "values": {"refractive_index_at_long_wavelengths": 2.56, "electronic_permittivity": 6.54, "refractive_index_at_589_nm": 3.11, "refractive_index_at_589_nm_by_polarisation": {"along a": 2.94, "along b": 3.09, "along c": 3.28}, "birefringence_at_long_wavelengths": 0.357, "birefringence_at_589_nm": 0.34, "abbe_number": null, "onset_of_direct_absorption_at_1_per_μm_eV": 2.08, "onset_above_band_gap_eV": 0.36, "onset_of_direct_absorption_at_10_per_μm_eV": 2.41, "direct_absorption_at_589_nm_per_μm": 1.7, "efficiency_of_an_ideal_solar_cell_0.5_μm_thick_by_direct_absorption_percent": 18.0}, "ground_state": {"method": "r²SCAN+rVV10", "program": "dft", "energy_above_hull_meV_per_atom": 14, "magnetic_order": "none"}, "notes_on_the_results": {"notes": ["Every transition is moved up by 0.51 eV, which makes the least direct gap 1.86 eV, as in HSE06. The band gap in HSE06 is 1.72 eV, and without phonons nothing is absorbed between the two.", "The transition across r²SCAN+rVV10's least direct gap, at the zone-boundary point k = (0, 1, 0), is weak: its Kane energy 2|p|²/m is 0.07 eV, as a mean over polarisations (0.00 along a, 0.00 along b and 0.20 along c). The first transition at that point whose mean Kane energy is 1 eV or more lies 1.74 eV higher.", "The polarisations' onsets lie close together: their spread, from where one reaches 1 per μm to where all do, is 0.05 eV.", "Up to 9 eV, the mean ε₂, smoothed by 0.1 eV, has peaks of 12 at 3.8 eV and 9.9 at 4.7 eV.", "Light of 589 nm lies above the direct gap, so the index there is the real part of a complex one, which we haven't tested and which can change fast with the wavelength. The mean index rises by 0.1121 from 656 to 486 nm, for an Abbe number of 18.8, which doesn't count, since the crystal absorbs at or near those wavelengths.", "Sunlight (AM1.5G) offers 22.0 mA/cm² above the band gap of 1.72 eV, of which a film 500 nm thick on a mirror, with no reflection at its front, absorbs 13.9 by direct transitions. With only the radiative loss of a perfect absorber with that gap, a film's efficiency would be 18.0%.", "Spin–orbit coupling, which is left out, narrows the least direct gap by 0.07 eV, and may move the onsets by as much."]}, "run_times": {"this_property": ["HSE06 single point with band energies (10 atoms, 48 k-points, bands at 4 k-points): 17 s on 16 vCPUs (AMD EPYC).", "r²SCAN+rVV10 single point with independent-particle optics (10 atoms, 72 k-points, 36-point k-mesh for the optics, 120 bands, k·p interpolation between the k-points): 46 s on 4 vCPUs (Intel Xeon).", "r²SCAN+rVV10 single point with independent-particle optics (10 atoms, 72 k-points, 1 k-point for the optics, 17 empty bands): 28 s on 4 vCPUs (Intel Xeon).", "Together these used 9.5 vCPU-minutes."]}}